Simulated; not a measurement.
{"formula": "La(CN2)F", "space_group": "Cmcm", "property": "Raman spectrum", "method": {"name": "harmonic modes at Γ, from force constants, Born charges and Raman tensors by perturbation theory in r²SCAN, with Placzek's formula for a powder's areas at 532 nm and 300 K, off resonance", "program": "The DFT code, with our own scripts for the modes, their symmetries and their areas", "known_error": "In our tests on 40 insulators, half of 110 measured Raman lines were met within 1.4%, and nine in ten within 7%; the line of largest area was the one that is measured strongest in 8 of 10 crystals (whose spectra we took from memory), and no efficiency was set against a measured one."}, "notes": ["Strongest means of largest area. Widths aren't calculated, and a narrow line may stand taller.", "Only a few kinds of bond are examined in naming a mode's motion, so it may also stretch others.", "The remaining notes are on the crystal's structure and ground state.", "The gap in r²SCAN is typically 20 to 30% too narrow, by our tests."], "caution": "Some of these results are doubtful; see the notes after them.", "values": {"lines_allowed_by_symmetry": 12, "strongest_line_cm-1": 306, "strongest_line_percent_of_area": 22, "strongest_line_efficiency_1e-9_per_cm_per_sr": 240, "total_efficiency_1e-9_per_cm_per_sr": 1100, "lines": [{"frequency_cm-1": 95, "symmetry": "Ag", "area_percent_of_strongest": 9, "kinetic_energy_and_motion": "La 99%"}, {"frequency_cm-1": 98, "symmetry": "B1g", "area_percent_of_strongest": 4, "kinetic_energy_and_motion": "La 95%"}, {"frequency_cm-1": 153, "symmetry": "B3g", "area_percent_of_strongest": 32, "kinetic_energy_and_motion": "La 69%, F 29%"}, {"frequency_cm-1": 200, "symmetry": "Ag", "area_percent_of_strongest": 20, "kinetic_energy_and_motion": "F 98%; stretches La–F"}, {"frequency_cm-1": 209, "symmetry": "B1g", "area_percent_of_strongest": 6, "kinetic_energy_and_motion": "F 98%; stretches La–F"}, {"frequency_cm-1": 235, "symmetry": "B3g", "area_percent_of_strongest": 88, "kinetic_energy_and_motion": "F 51%, N 37%; stretches La–N"}, {"frequency_cm-1": 305, "symmetry": "B3g", "area_percent_of_strongest": 63, "kinetic_energy_and_motion": "N 60%, F 21%, La 19%; turns CN₂ groups"}, {"frequency_cm-1": 306, "symmetry": "B1g", "area_percent_of_strongest": 100, "kinetic_energy_and_motion": "N 98%; turns CN₂ groups"}, {"frequency_cm-1": 316, "symmetry": "B2g", "area_percent_of_strongest": 51, "kinetic_energy_and_motion": "N 100%; turns CN₂ groups"}, {"frequency_cm-1": 328, "symmetry": "Ag", "area_percent_of_strongest": 26, "kinetic_energy_and_motion": "N 97%; turns CN₂ groups"}, {"frequency_cm-1": 1334, "symmetry": "B3g", "area_percent_of_strongest": 4, "kinetic_energy_and_motion": "N 100%; stretches C–N symmetrically"}, {"frequency_cm-1": 1336, "symmetry": "Ag", "area_percent_of_strongest": 58, "kinetic_energy_and_motion": "N 100%; stretches C–N symmetrically"}], "optical_modes_by_where_symmetry_allows_them": {"Raman": "4Ag + 3B1g + B2g + 4B3g", "infrared": "5B1u + 5B2u + 3B3u", "neither Raman nor infrared": "2Au"}, "mean_electronic_permittivity": 4.04}, "structure": {"cell": {"a": 3.877, "b": 8.736, "c": 7.84}, "sites": [["La", "4c", 0, 0.2774, 0.25], ["C", "4a", 0, 0, 0], ["N", "8f", 0, 0.1316, 0.5525], ["F", "4c", 0, 0.5822, 0.25]], "relaxed_in": "r²SCAN", "starting_structure": "a calculated one from the Materials Project"}, "ground_state": {"method": "r²SCAN", "program": "dft", "energy_above_hull_meV_per_atom": 0, "magnetic_order": "none"}, "notes_on_the_results": {"notes": ["The line at 235 cm⁻¹ is 88% as strong as the strongest, so a small error could make them change places.", "A spectrum might not resolve the strongest and the line at 305.3 cm⁻¹. As one line, they would have an efficiency of 395 × 10⁻⁹ per cm and steradian, but only vibrations that symmetry makes equal count as one line here.", "In the vibration at 306 cm⁻¹, with the largest move of an atom taken as 0.1 Å, the first-order changes of length include −0.08 to +0.08 Å for La–N (2.60 to 2.69 Å long, and changing most at 2.60).", "A separate calculation of its harmonic spectrum, by frozen waves, found no imaginary mode at its own wavevectors."]}, "run_times": {"this_property": ["r²SCAN DFPT Γ-point phonons, permittivity and Born charges with their ground state (10 atoms, 80 k-points, further k-points of its own for the field's response): 18 s on 16 vCPUs (AMD EPYC).", "r²SCAN DFPT Raman tensors and χ⁽²⁾ with their ground state (10 atoms, 32 k-points, 196-point k-mesh for the density and further k-points of its own for the field's response): 31 s on 16 vCPUs (Intel Xeon).", "Together these used 13 vCPU-minutes."]}}